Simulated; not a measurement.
{"formula": "C6H10EuN3O11P2", "space_group": "C2/c", "property": "refractive index and optical absorption", "method": {"name": "r²SCAN+rVV10 by independent particles, moved to HSE06's gap, without excitons, local fields, phonons or spin–orbit coupling", "program": "dft", "known_error": "We have no test on magnets, and in our tests on 54 other crystals with direct gaps over 1.2 eV, it missed the refractive index measured below the gap by 3% on average."}, "notes": ["Spin–orbit coupling, which is left out, splits a partly filled f shell, and may change the gap and this spectrum markedly.", "The onsets share the error of HSE06's gap. We have no test on trivalent europium, whose empty 4f level may set the gap, and in our tests on three chalcogenides of divalent europium, whose gaps start from 4f levels, HSE06 was 1 to 1.5 eV narrower than the measured gap.", "The remaining notes are on the crystal's structure and ground state.", "r²SCAN puts Eu's filled 4f levels too high, which narrows the gap of a compound of divalent Eu or closes it, and its volume can be 5% too small. It also binds trivalent Eu too weakly, by about 0.6 eV for each Eu atom beyond its usual error, in our test against measurement.", "Beside the open 4f shell of trivalent Ce, Eu or Yb, the gap in r²SCAN+rVV10 usually opens at the 4f levels, and was 4 to 8 times too narrow in our tests on five oxides.", "r²SCAN+rVV10 can choose the wrong magnetic order, or give one to a crystal that really has none."], "caution": "Some of these results are doubtful; see the notes after them.", "structure": {"cell": {"a": 13.621, "b": 10.702, "c": 9.959, "beta": 108.31}, "sites": [["Eu", "4e", 0, 0.1346, 0.25], ["C", "8f", 0.1416, 0.2377, 0.9236], ["C", "8f", 0.1796, 0.2555, 0.697], ["C", "8f", 0.1815, 0.2365, 0.0815], ["P", "8f", 0.1549, 0.0999, 0.6197], ["O", "4e", 0, 0.5371, 0.25], ["O", "8f", 0.0649, 0.3609, 0.3462], ["O", "8f", 0.0772, 0.0354, 0.6741], ["O", "8f", 0.1166, 0.2244, 0.1447], ["O", "8f", 0.1294, 0.1144, 0.4618], ["O", "8f", 0.2386, 0.4723, 0.3188], ["N", "4e", 0, 0.4223, 0.25], ["N", "8f", 0.2182, 0.2507, 0.8511], ["H", "8f", 0.0871, 0.3157, 0.8932], ["H", "8f", 0.0976, 0.1513, 0.89], ["H", "8f", 0.1084, 0.3103, 0.6644], ["H", "8f", 0.1822, 0.4353, 0.3476], ["H", "8f", 0.2364, 0.3027, 0.6583]], "relaxed_in": "r²SCAN+rVV10", "starting_structure": "a measured one from the Crystallography Open Database"}, "values": {"refractive_index_at_long_wavelengths": 1.62, "electronic_permittivity": 2.62, "refractive_index_at_589_nm": 1.64, "refractive_index_at_589_nm_by_polarisation": {"at 8° from b": 1.61, "at 15° from c": 1.62, "at 33° from a": 1.7}, "birefringence_at_long_wavelengths": 0.09, "birefringence_at_589_nm": 0.089, "abbe_number": 21, "onset_of_direct_absorption_at_1_per_μm_eV": 2.99, "onset_above_band_gap_eV": 0.0, "onset_of_direct_absorption_at_10_per_μm_eV": 3.01, "direct_absorption_at_589_nm_per_μm": 0, "efficiency_of_an_ideal_solar_cell_0.5_μm_thick_by_direct_absorption_percent": 3.7}, "ground_state": {"method": "r²SCAN+rVV10", "program": "dft", "energy_above_hull_meV_per_atom": 301, "magnetic_order": "antiferromagnetic"}, "notes_on_the_results": {"notes": ["Every transition is moved up by 2.40 eV, which makes the least direct gap 2.99 eV, as in HSE06. That is also its band gap.", "The transition across r²SCAN+rVV10's least direct gap is forbidden or nearly so: its Kane energy 2|p|²/m is under 0.01 eV. No transition at that point up to 3.0 eV higher has a mean Kane energy of 1 eV. But absorption is strong just above that gap, so the transition across the least direct gap doesn't describe the edge.", "Up to 10 eV, the mean ε₂, smoothed by 0.1 eV, has peaks of 0.35 at 3.8 eV and 3.2 at 8.0 eV.", "Sunlight (AM1.5G) offers 1.9 mA/cm² above the band gap of 2.99 eV, of which a film 500 nm thick on a mirror, with no reflection at its front, absorbs 1.5. With only the radiative loss of a perfect absorber with that gap, a film's efficiency would be 3.7%. That is as uncertain as the absorption near the edge.", "The shift exceeds the gap that it corrects, so the strength of the absorption near the edge is uncertain. Where that absorption is strong, the index is uncertain too, even at long wavelengths. In a magnet one shift for all transitions is crude, and those within an ion's own shell, which colour many such crystals, are missing. Its magnetic order, with its orbitals, has less symmetry than the given structure, and so adds to any difference between polarisations. Domains, or warmth, would average that part out. r²SCAN+rVV10 misplaces the f levels of Eu, so the transitions from or to them are unreliable.", "The remaining notes are on the crystal's structure and ground state.", "Its Eu has a moment of about 6 μB, which marks it as trivalent, or nearly so. The real trivalent ion has no moment in its ground state, since its orbital moment, which is left out here, cancels its spin. r²SCAN+rVV10 also puts its one empty majority-spin 4f level at or just above the Fermi level, which closes any real gap or makes it far too narrow.", "In its magnetic order, a distortion strains the crystal by up to 0.6% and shifts atoms by up to 0.05 Å, which is averaged out in the structure that is given."]}, "run_times": {"this_property": ["HSE06 single point with band energies (132 atoms, 4 k-points, bands at 2 k-points, spin-polarised): 2.9 min on 32 vCPUs (AMD EPYC).", "r²SCAN+rVV10 single point with independent-particle optics (132 atoms, 36 k-points, 658 bands, k·p interpolation between the k-points, spin-polarised): 5.3 min on 16 vCPUs (AMD EPYC).", "r²SCAN+rVV10 single point with independent-particle optics (132 atoms, 36 k-points, 1 k-point for the optics, 206 empty bands, spin-polarised): 21 min on 16 vCPUs (AMD EPYC).", "Together these used 8.5 vCPU-hours."]}}